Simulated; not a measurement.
{"formula": "C12H18N2S4", "space_group": "P2_1/c", "property": "effective masses", "method": {"name": "r²SCAN+rVV10 without spin–orbit coupling or phonons, as the bare bands' conductivity masses, averaged over each edge's carriers at 300 K", "program": "The DFT code and BoltzTraP2 26.3.1"}, "notes": ["A carrier's mass is the harmonic mean over directions.", "The distance to the next band is the least at one k-point, among the states within 0.1 eV of the edge.", "A density-of-states mass gives the effective density of states at 300 K, and can lie under the conductivity mass where a band isn't parabolic.", "Coordinates of k are in the reciprocal axes of the conventional cell.", "The remaining notes are on the crystal's structure and ground state.", "In a crystal of molecules, the gap in r²SCAN+rVV10 was typically 35 to 45% narrower than by G₀W₀ in our tests."], "structure": {"cell": {"a": 8.094, "b": 10.299, "c": 9.706, "beta": 119.19}, "sites": [["C", "4e", 0.051, 0.017, 0.4659], ["C", "4e", 0.2416, 0.5367, 0.0128], ["C", "4e", 0.2603, 0.0267, 0.9586], ["C", "4e", 0.2576, 0.5226, 0.7336], ["C", "4e", 0.2166, 0.1923, 0.1293], ["C", "4e", 0.3199, 0.158, 0.0388], ["H", "4e", -0.0025, 0.0884, 0.3713], ["H", "4e", 0.1085, 0.0222, 0.8775], ["H", "4e", 0.0674, 0.2132, 0.0466], ["H", "4e", 0.2921, 0.5996, 0.1161], ["H", "4e", 0.3338, 0.0028, 0.8928], ["H", "4e", 0.2887, 0.2329, 0.9493], ["H", "4e", 0.3458, 0.0398, 0.5364], ["H", "4e", 0.2751, 0.2182, 0.6964], ["H", "4e", 0.4729, 0.1595, 0.1177], ["N", "4e", 0.2176, 0.0953, 0.2387], ["S", "4e", 0.2483, 0.6402, 0.8621], ["S", "4e", 0.3228, 0.6017, 0.6047]], "relaxed_in": "r²SCAN+rVV10", "starting_structure": "a measured one from the Crystallography Open Database"}, "values": {"electron_mass_mₑ": 5.8, "electron_masses_by_direction_mₑ": {"at 3° from c": 3.0, "along b": 10, "at 3° from the normal to the bc plane": 13}, "electron_density_of_states_mass_mₑ": 10, "effective_density_of_conduction_states_at_300_K_per_cm3": 8.4e+20, "conduction_bottom_at": "near k = (0.27, 0.17, −0.66)", "distance_to_the_next_conduction_band_eV": 0.0, "hole_mass_mₑ": 4.0, "hole_masses_by_direction_mₑ": {"at 13° from a": 3.3, "along b": 4.1, "at 13° from the normal to the ab plane": 5.0}, "hole_density_of_states_mass_mₑ": 3.5, "effective_density_of_valence_states_at_300_K_per_cm3": 1.7e+20, "valence_top_at": "zone-boundary point k = (0.5, 0, 0)", "distance_to_the_next_valence_band_eV": 0.0}, "ground_state": {"method": "r²SCAN+rVV10", "program": "dft", "energy_above_hull_meV_per_atom": 178, "magnetic_order": "none"}, "notes_on_the_results": {"notes": ["The remaining notes are on the crystal's structure and ground state.", "Its volume ends 8% smaller than in the measured structure from which it began. The calculation leaves out thermal and zero-point expansion.", "Another structure of this formula, in space group P2_1/c too, made of separate C₆H₉NS₂ molecules, lies 65 meV per atom below the crystal."], "on_the_method": {"known_error": "We have no test on crystals of molecules or on bands as narrow as its electrons' and holes', whose masses depend strongly on the functional, and whose real carriers often hop as small polarons."}}, "run_times": {"this_property": ["r²SCAN+rVV10 single point with band energies, 6 runs (72 atoms, 16 k-points): from 6 s (bands at 1 k-point) to 3.1 min (bands at 320 k-points) on 16 vCPUs, summing to 5.6 min.", "BoltzTraP2, band interpolation and Boltzmann transport (72 atoms, 14 bands, 475 irreducible k-points): 5 s on 4 vCPUs (AMD EPYC).", "Together these used 90 vCPU-minutes."]}}